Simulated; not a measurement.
{"formula": "KLiCuI3", "space_group": "P2_1/m", "property": "relaxed structure and formation energy", "method": {"name": "r²SCAN+rVV10", "program": "our DFT code"}, "notes": ["A learned potential took the relaxation's first steps, and DFT finished it. No distortion of lower symmetry was looked for, except any that an order of spins or orbitals brings, so the crystal may be unstable against one.", "The values with spin–orbit coupling rest on a further run, with no atom moved. All the others leave it out. In our tests on six compounds, our DFT code and VASP differed by 0.01 eV per atom on average in the coupling's effect on the formation energy.", "The hull is built from a list of measured and predicted phases of these elements, in the same method. Most of those were relaxed by a learned potential and then loosely by DFT, which in a few left the potential's cell as it was.", "In our tests the cohesive energies of 22 transition metals missed by 0.4 eV per atom on average, and a compound carries its elements' errors in proportion.", "A label such as I1 counts that element's sites, in the structure's order.", "The formation energy is relative to bcc K, bcc Li, fcc Cu and solid I₂.", "Our list of phases has no other structure of this formula, so none was compared.", "r²SCAN binds monovalent Cu in halides too weakly against divalent Cu and the metal, by 0.3 to 0.5 eV for each Cu atom in our tests against measurement. So it makes the real CuCl, CuBr and CuI unstable, and halides with less Cu too stable.", "r²SCAN+rVV10 puts Cu's and Ag's filled d levels too high, so such a compound's gap is typically 1 to 2 eV too narrow, and can close."], "structure": {"cell": {"a": 9.382, "b": 4.263, "c": 9.858, "beta": 104.87}, "sites": [["K", "2e", 0.1861, 0.25, 0.2253], ["Li", "2e", 0.6455, 0.25, 0.1246], ["Cu", "2e", 0.0635, 0.25, 0.5723], ["I", "2e", 0.117, 0.25, 0.8514], ["I", "2e", 0.5462, 0.25, 0.8274], ["I", "2e", 0.7794, 0.25, 0.4725]], "relaxed_in": "r²SCAN+rVV10", "before_relaxation": {"source": "a calculated one from the Alexandria database", "space_group": "P2_1/m", "cell": {"a": 9.565, "b": 4.326, "c": 10.22, "beta": 104.53}, "sites": [["K", "2e", 0.1825, 0.25, 0.2196], ["Li", "2e", 0.6414, 0.25, 0.1214], ["Cu", "2e", 0.0638, 0.25, 0.5721], ["I", "2e", 0.1218, 0.25, 0.8443], ["I", "2e", 0.5494, 0.25, 0.8345], ["I", "2e", 0.7835, 0.25, 0.4762]]}}, "values": {"formation_energy_eV_per_atom": -1.063, "energy_above_hull_meV_per_atom": 21, "cohesive_energy_eV_per_atom": 2.9, "band_gap_eV": 2.72, "gap_is_direct": true, "least_direct_gap_eV": 2.72, "density_g_per_cm3": 4.27, "volume_Å3_per_atom": 31.76, "magnetic_order": "none", "formation_energy_with_spin_orbit_eV_per_atom": -1.049, "band_gap_with_spin_orbit_eV": 2.66, "least_direct_gap_with_spin_orbit_eV": 2.66, "dimensions_of_bonding": 3, "is_polar": false, "nearest_neighbours_Å": {"Cu–I": 2.59, "Li–I": 2.84, "K–I": 3.43}, "neighbours": {"K": "7 I at 3.43 to 3.61 Å", "Li": "6 I at 2.84 to 3.34 Å [LiI₆ octahedron, uneven bonds, angles 81 to 97°]", "Cu": "4 I (1 at 2.59, 1 at 2.67 and 2 at 2.69 Å) and 2 Cu at 2.67 Å [CuI₄ tetrahedron, angles 102 to 119°]", "I1": "1 Cu at 2.67 Å, 2 Li at 3.05 Å and 3 K (2 at 3.48 and 1 at 3.58 Å)", "I2": "3 Li (1 at 2.84 and 2 at 2.90 Å) and 2 K at 3.43 Å", "I3": "3 Cu (1 at 2.59 and 2 at 2.69 Å), 1 Li at 3.34 Å and 2 K at 3.61 Å"}, "shortest_distances_of_other_pairs_Å": {"Li–Li": 3.82, "K–Cu": 3.88}, "lowest_mixture_of_other_formulas": [{"formula": "K2LiI3", "space_group": "Pnma", "share_of_atoms": 0.5, "formation_energy_eV_per_atom": -1.585, "structure_is_from": "Alexandria"}, {"formula": "Cu4I5", "space_group": "I-4", "share_of_atoms": 0.3, "formation_energy_eV_per_atom": -0.215, "structure_is_from": "OQMD"}, {"formula": "LiI", "space_group": "Fm-3m", "share_of_atoms": 0.167, "formation_energy_eV_per_atom": -1.365, "structure_is_from": "the Materials Project"}, {"formula": "Cu", "share_of_atoms": 0.033}], "energy_above_that_mixture_meV_per_atom": 21}, "notes_on_the_results": {"notes": ["Through its 6 I, Li shares edges with 4 Li and 2 Cu, and a corner with 1 Cu. Through its 4 I, Cu shares edges with 2 Li and 2 Cu, and corners with 1 Li and 2 Cu (Cu–I–Cu 105°). That count leaves out K.", "No moments survive from a start with parallel spins.", "The band gap is direct, at Γ."], "on_the_method": {"known_error": "On compounds with a large volume per atom in our tests, it missed measured formation enthalpies by 0.06 eV per atom and volumes by 1.7% on average. Its competing phases and elements may have used any of our builds. Put on one zero, their energies agreed within 0.13 meV per atom in nine of ten, but about one magnetic run in fifty ended in another state."}}, "run_times": {"relaxation_and_ground_state": ["The learned potential PET-MAD, first guess at the structure, which DFT may not use (12 atoms): 9 s on 4 vCPUs (Intel Xeon).", "Our DFT code, r²SCAN+rVV10 single point, 2 runs (12 atoms): 12 s (18 k-points) and 31 s (24 k-points, spin-polarised) on 4 vCPUs (Intel Xeon).", "Our DFT code, r²SCAN+rVV10 single point (12 atoms, 100 k-points): 9 s on 16 vCPUs (AMD EPYC).", "Our DFT code, r²SCAN+rVV10 relaxation (12 atoms, 24 k-points, 5 steps): 17 s on 16 vCPUs (Intel Xeon).", "Our DFT code, r²SCAN+rVV10 single point with band energies (12 atoms, 24 k-points, bands at 84 k-points): 6 s on 16 vCPUs (AMD EPYC).", "Our DFT code, r²SCAN+rVV10 single point with band energies (12 atoms, 24 k-points, bands at 5 k-points): 23 s on 4 vCPUs (Intel Xeon).", "Our DFT code, r²SCAN+rVV10+SOC single point with band energies (12 atoms, 18 k-points, bands at 13 k-points): 19 s on 16 vCPUs (Intel Xeon).", "Together these used 19 vCPU-minutes."]}}